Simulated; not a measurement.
{"formula": "Tl3HgNp3S8", "space_group": "P-1", "property": "refractive index and optical absorption", "method": {"name": "r²SCAN+rVV10 by independent particles, moved to HSE06's gap, without excitons, local fields, phonons or spin–orbit coupling", "program": "dft"}, "notes": ["Coordinates of k are in the reciprocal axes of the conventional cell.", "The remaining notes are on the crystal's structure and ground state.", "The crystal's structure is within 0.1 Å of space group C2/m.", "A partly filled 5f shell has several states in r²SCAN, and a calculation can end in one that is up to 0.1 eV per atom above the lowest, with another gap and another ranking of the magnetic orders. An order of the 5f electrons can distort a crystal far more here than it really does: in our tests it strained a cubic one by 3.5%.", "The ground state's moments on neptunium are the spins alone, without the orbital moments that spin–orbit coupling brings. The real moments on neptunium, and their order, may be quite different, or they may vanish.", "r²SCAN puts the filled 5f levels of neptunium too high and the empty ones too low, so the real gap may be much wider than r²SCAN's.", "With spin–orbit coupling a gap in r²SCAN+rVV10 is usually too narrow, so it needn't be nearer the real one than the gap without.", "r²SCAN+rVV10 can choose the wrong magnetic order, or give one to a crystal that really has none."], "caution": "Some of these results are doubtful; see the notes after them.", "structure": {"cell": {"a": 7.906, "b": 7.935, "c": 8.514, "alpha": 64.48, "beta": 64.69, "gamma": 63.56}, "sites": [["Tl", "1a", 0, 0, 0], ["Tl", "1c", 0, 0.5, 0], ["Tl", "1d", 0.5, 0, 0], ["Hg", "1b", 0, 0, 0.5], ["Np", "1f", 0.5, 0, 0.5], ["Np", "1g", 0, 0.5, 0.5], ["Np", "1h", 0.5, 0.5, 0.5], ["S", "2i", 0.2167, 0.2081, 0.3157], ["S", "2i", 0.2617, 0.7024, 0.2882], ["S", "2i", 0.269, 0.2607, 0.7028], ["S", "2i", 0.3051, 0.7443, 0.7131]], "relaxed_in": "r²SCAN+rVV10", "starting_structure": "a calculated one from the Alexandria database"}, "values": {"refractive_index_at_589_nm": null, "onset_of_direct_absorption_at_1_per_μm_eV": null}, "ground_state": {"method": "r²SCAN+rVV10", "program": "dft", "energy_above_hull_meV_per_atom": 90, "magnetic_order": "ferromagnetic", "kind_of_order_is_decided_in_this_method": false}, "notes_on_the_results": {"notes": ["The unshifted direct gap is under 0.15 eV. The dipoles grow as one over that gap, and a shift doesn't shrink them, so the absorption near the edge can be far too high. So none of the figures in these notes is given as a value.", "Optical spectrum by independent particles, in the DFT code with r²SCAN+rVV10, without excitons, local fields, phonons or spin–orbit coupling. Every transition is moved up by 0.34 eV, which makes the least direct gap 0.48 eV, as in HSE06. That is also its band gap.", "The transition across r²SCAN+rVV10's least direct gap, at the zone-boundary point k = (0, 0.5, 0), is forbidden or nearly so: its Kane energy 2|p|²/m is under 0.01 eV. No transition at that point up to 3.0 eV higher has a mean Kane energy of 1 eV.", "Averaged over polarisations, absorption reaches 1 per μm (10⁴ cm⁻¹) at 0.64 eV, which is 0.16 eV above the band gap of 0.48 eV, and 10 per μm at 2.66 eV. At 589 nm (2.10 eV) it is 5.9 per μm.", "Some polarisation reaches 1 per μm at 0.53 eV, and at 0.78 eV all of them do, a spread of 0.25 eV. The first polarisation lies at 18° from b and the last nearly perpendicular to the ab plane, 72° apart. In between, the strongest absorption falls back to 1.8 per μm, at 0.68 eV.", "Up to 7 eV, the mean ε₂, smoothed by 0.1 eV, has peaks of 3.7 at 1.0 eV and 10 at 5.1 eV.", "With the ions held, the mean permittivity is 9.07 in the static limit, for a long-wave index of 3.01 and a birefringence of 0.577. At 589 nm the mean refractive index is 2.93 (2.79 at 6° from c, 2.96 at 42° from a and 3.05 at 31° from b), with a birefringence of 0.258. That photon's energy lies above the direct gap, so the index there is the real part of a complex one, and can change fast with the wavelength. The mean index rises by 0.0927 from 656 to 486 nm, for an Abbe number of 20.9, which doesn't count, since the crystal absorbs at or near those wavelengths.", "Sunlight (AM1.5G) offers 66.8 mA/cm² above the band gap of 0.48 eV, of which a film 500 nm thick on a mirror, with no reflection at its front, absorbs 62.6. With only the radiative loss of a perfect absorber with that gap, the film's efficiency would be 12.8%.", "The shift exceeds the gap that it corrects, so the strength of the absorption near the edge is uncertain. In a magnet one shift for all transitions is crude, and those within an ion's own shell, which colour many such crystals, are missing. With Tl and Np, spin–orbit coupling could lower the edge by anything from almost nothing to about 1.2 eV, and no value from this spectrum is corrected for that. If p, d or f levels of Tl, Hg and Np form a band edge, spin–orbit coupling mixes them, which can brighten a weak or forbidden transition, though not one that parity forbids, and can shrink the spread between polarisations. r²SCAN+rVV10 misplaces the f levels of Np, so the transitions from or to them are unreliable.", "The remaining notes are on the crystal's structure and ground state.", "The crystal's relaxation began in space group C2/m with 15 atoms in the primitive cell, and didn't keep that symmetry.", "The magnetic order is undecided, since an order that lay near or below parallel spins in rougher runs has no final run on this structure."], "on_the_method": {"known_error": "Our tests don't cover a spectrum that fails its checks."}}, "run_times": {"this_property": ["HSE06 single point with band energies, 2 runs (15 atoms, 3×3×3 k-mesh, spin-polarised): 45 min (bands at 8 k-points) and 1.8 h (bands at 7 k-points) on 16 vCPUs (Intel Xeon).", "PBEsol+U single point, 2 runs (15 atoms, 8 k-points, spin-polarised): 10 s to 2.6 min each on 4 vCPUs (AMD EPYC).", "PBEsol+U search for the lowest filling of the orbitals (15 atoms, 8 k-points, spin-polarised, light settings): 7.0 min on 4 vCPUs (AMD EPYC).", "HSE06 single point with band energies, with its SCF unconverged, 2 runs (15 atoms, 3×3×3 k-mesh, bands at 8 k-points, spin-polarised): 6.2 to 12 min each on 16 vCPUs (Intel Xeon).", "r²SCAN+rVV10 single point with independent-particle optics, with its SCF unconverged (15 atoms, 120 k-points, 110 empty bands, spin-polarised): 22 min on 16 vCPUs (Intel Xeon).", "r²SCAN+rVV10 single point with independent-particle optics (15 atoms, 120 k-points, 110 empty bands, k·p interpolation between the k-points, spin-polarised): 16 min on 32 vCPUs (AMD EPYC).", "r²SCAN+rVV10 single point with independent-particle optics (15 atoms, 120 k-points, 1 k-point for the optics, 56 empty bands, spin-polarised): 20 min on 16 vCPUs (Intel Xeon).", "Together these used 66 vCPU-hours."]}}